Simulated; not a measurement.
{"formula": "MoIr2Zn2", "space_group": "Cmmm", "property": "optical response and colour of a metal", "method": {"name": "r²SCAN", "program": "dft", "known_error": "In our tests on 21 metals, its reflectance near 633 nm missed the measured one by 4 percentage points in the median, but by 19 to 28 in copper, TiN and AuAl₂, and in an earlier test by 38 in VN."}, "notes": ["The spectrum is that of independent particles, without local fields or spin–orbit coupling. The free electrons' damping isn't calculated, but taken as 0.1 eV. The transitions between bands are smeared by 0.1 eV, and their lifetimes, which would smooth peaks and dips, are left out.", "A reflectance is a flat surface's at normal incidence, and the colour is that of its mirror reflection in daylight. They and ε are means over polarisations. The film is free-standing and has that mean ε, and the sunlight is AM1.5G. The sphere is far smaller than the wavelength, and a value for a range is a mean over photon energy.", "The lowest plasmon is taken as the first energy at which ε₁ rises through zero with an ε₂ under 2, or under 5 if that zero is sharp. The strongest peak of energy loss can lie far higher. Over 8 eV ε₁ often grazes zero, so the plasmon can be many eV wide, and another zero could have counted. Its energy hasn't been tested against measurement."], "structure": {"cell": {"a": 2.794, "b": 18.752, "c": 2.825}, "sites": [["Mo", "2a", 0, 0, 0], ["Ir", "4j", 0, 0.4029, 0.5], ["Zn", "4i", 0, 0.1903, 0]], "relaxed_in": "r²SCAN", "starting_structure": "a calculated one from the Alexandria database"}, "values": {"unscreened_plasma_energy_of_free_electrons_eV": 6.07, "least_unscreened_plasma_energy_over_polarisations_eV": 5.25, "polarisation_of_plasmon_and_onset": "along c", "lowest_plasmon_eV": 13.66, "interband_onset_eV": null, "reflectance_percent": {"450 nm": 61, "550 nm": 60, "633 nm": 61, "650 nm": 61}, "permittivity_at_633_nm": {"ε1": -4.4, "ε2": 31}, "interband_ε2": {"0.5 eV": 40, "0.75 eV": 30, "1 eV": 33, "1.25 eV": 41, "1.5 eV": 37, "2 eV": 29, "3 eV": 21, "5 eV": 10}, "plasmonic_quality_−ε1/ε2_at_633_nm": 0.14, "colour_CIELAB": {"L*": 82, "a*": 0, "b*": 0, "C*": 1}, "sunlight_absorbed_by_an_opaque_piece_percent": 36, "daylight_through_a_10_nm_film_percent": 16, "width_of_hyperbolic_range_eV": 0.0, "absorption_of_a_small_sphere_in_water_um2_per_um3": {"400 to 700 nm": 10, "700 to 1350 nm": 4.0}, "mean_interband_ε2_from_800_to_2500_nm": 36}, "ground_state": {"method": "r²SCAN", "program": "dft", "energy_above_hull_meV_per_atom": 73, "magnetic_order": "none"}, "notes_on_the_results": {"notes": ["The free electrons' plasma energy is 6.07 eV (6.4 along a, 5.3 along b and 6.4 along c). The plasmon is given for light polarised along c, where the crystal conducts best. That polarisation's ε₁ first rises through zero at 1.99 eV, but with an ε₂ of 25 that is too damped to count as a plasmon. The lowest zero that is sharp, or has little loss, is the plasmon at 13.66 eV.", "Up to 8 eV, the mean ε₂ of the transitions between bands has a local peak of 41 at 1.2 eV. For light polarised along c, the ε₂ of the transitions between bands is already over 1 at 0.3 eV, the lowest energy that is looked at, so no onset is given. A clear window, in which it stays under 1 just above the plasmon, is looked for only where the plasmon lies under 5 eV.", "At 633 nm, by axis, ε is 3.9 + 22i along a, −17 + 45i along b and −0.41 + 25i along c. Depending on the polarisation, it reflects 53% along a, 72% along b and 58% along c, a contrast of 19 points.", "The absorption of a small sphere of it in water has no strong, clear peak between 0.5 and 5 eV, but rises to 53 μm² per μm³ by 5 eV. The sphere's plasmon needs ε₁ near −3.5 and a small ε₂.", "From 1.68 eV to 2.69 eV, ε₁ is negative for one polarisation and positive for another, and that is the widest of several such stretches. But to count as hyperbolic it has to be larger in size than ε₂ in both, and no such range is 0.05 eV wide. Within that stretch it comes nearest at 2.32 eV, where ε is 10 + 24i along a, −17 + 27i along b and 1.4 + 24i along c."]}, "run_times": {"this_property": ["r²SCAN single point with independent-particle optics (5 atoms, 960 k-points, 480-point k-mesh for the optics, 77 bands, k·p interpolation between the k-points): 59 s on 4 vCPUs (AMD EPYC)."]}}